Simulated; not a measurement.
{"formula": "ZnMoF5", "space_group": "C2/c", "property": "band gap and magnetic moments under pressure", "method": {"name": "r²SCAN+U (U = 2.7 eV on Mo), from cells of slightly less and more volume with the shape and atoms relaxed, at 0 K", "program": "dft", "known_error": "In our tests of r²SCAN on nine mostly stiff crystals without moments, the gap's dE/d ln V was on average 1.0 eV from the measured one and its dE/dP 7 meV per GPa, though a soft crystal's error per GPa can be many times that, and those tests say nothing of a magnet's slopes."}, "notes": ["The remaining notes are on the crystal's structure and ground state.", "The gap in r²SCAN+U may be too narrow, but a U on Mo or W can also open a gap in a crystal that is really a metal.", "r²SCAN+U can choose the wrong magnetic order, or give one to a crystal that really has none."], "caution": "Some of these results are doubtful; see the notes after them.", "structure": {"cell": {"a": 8.568, "b": 6.447, "c": 7.668, "beta": 115.16}, "sites": [["Zn", "4e", 0, 0.5156, 0.25], ["Mo", "4a", 0, 0, 0], ["F", "4e", 0, 0.8724, 0.25], ["F", "8f", 0.0311, 0.308, 0.455], ["F", "8f", 0.2424, 0.4383, 0.8503]], "relaxed_in": "r²SCAN+U (U = 2.7 eV on Mo)", "starting_structure": "a calculated one from the Alexandria database"}, "values": {"gap_slope_with_pressure_meV_per_GPa": null, "gap_slope_with_log_volume_eV": null, "least_direct_gap_slope_with_log_volume_eV": -1.56, "log_moment_slope_with_log_volume": 0.04, "hydrostatic_bulk_modulus_GPa": 60.2}, "ground_state": {"method": "r²SCAN+U", "program": "dft", "energy_above_hull_meV_per_atom": 64, "band_gap_eV": 3.83, "magnetic_order": "antiferromagnetic", "kind_of_order_is_decided_in_this_method": false}, "notes_on_the_results": {"notes": ["With 2% less and more volume (steps of 0.02 in ln V), and the shape and atoms relaxed, in the same magnetic order, the pressure changes by +1.24 and −1.16 GPa, which is a bulk modulus of 60.2 GPa. Each 1% of volume changes a by 0.54%, b by 0.37% and c by 0.36%, and the angles too.", "The r²SCAN+U gap changes by +29 meV when squeezed and by −43 meV when stretched. Those make no single slope, as the top of the valence bands moves to another k-point when stretched. The squeezed side alone gives a dE/d ln V of −1.47 eV and the stretched side −2.16, and neither counts as a result.", "The least direct gap changes by +27 meV when squeezed and by −35 meV when stretched, so its dE/d ln V is −1.56 eV and its dE/dP is 26.0 meV per GPa.", "The integral of the spin density's size, which is 0.43 μB per atom, changes by −0.08% when squeezed and by +0.06% when stretched, so d ln m/d ln V is 0.04.", "In this method a strain lowers the structure's energy, so it is mechanically unstable, and these results are for it with its symmetry kept.", "The remaining notes are on the crystal's structure and ground state.", "The crystal's relaxation moved far from the starting structure.", "The magnetic order is undecided, since the lowest states are too close to rank with confidence.", "The gap depends on the order: in r²SCAN+U and on the same k-points, another state, with a net moment of 3.0 μB per formula unit, has a gap that is 0.32 eV narrower."]}, "run_times": {"this_property": ["r²SCAN+U relaxation in a fixed cell, 9 runs (14 atoms, 245 k-points, spin-polarised): from 28 s (2 steps) to 73 s (5 steps) on 16 vCPUs (AMD EPYC), summing to 6.8 min.", "r²SCAN+U single point with band energies, 3 runs (14 atoms, 245 k-points, spin-polarised): from 19 s to 22 s (both of those: bands at 89 k-points) on 16 vCPUs (AMD EPYC), summing to 62 s.", "Together these used 2.1 vCPU-hours."]}}